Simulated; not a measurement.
{"formula": "SnS2", "space_group": "P-3m1", "property": "band gap's change with temperature", "method": {"name": "the non-adiabatic theory of Allen, Heine and Cardona, with r²SCAN's electrons and harmonic phonons from displaced atoms in a supercell", "program": "VASP 6.6.1, with our DFT code for the Born charges and the electronic permittivity; UPET 0.3.1 for the learned potentials; phonopy 4.13.0 to test the phonons; and our own scripts for the force constants, the longest polar waves and Fröhlich's estimate", "known_error": "In our tests on tetrahedral group IV, III–V and II–VI semiconductors, 12 slopes near 300 K were typically 12% off measurement, mostly too gentle, and 15 zero-point shifts 40% off (most against the values in Miglio et al., arXiv:2011.12765), mostly too large in size, but other crystals may err far more: in LiH the method missed nearly all of the gap's measured fall from 0 to 300 K."}, "notes": ["The phonons were calculated in one supercell, of 54 atoms and with one wave vector for its electrons, and interpolated to a mesh of 42×42×20, with a correction for longer polar waves.", "A broadening of the levels by 20 meV leaves the polar phonons' part of the slope unsure by about 20%, and usually too steep.", "Each shift, and each change of the cell, is from the static crystal, whose atoms are at rest. A band edge's shift is positive upward in energy. The edges' wave vectors are the ground state's, and a real or warm crystal may order its valleys otherwise. Excitons, spin–orbit coupling and the phonons' anharmonicity are left out.", "The vibrations are calculated without rVV10, in the cell that was relaxed with it.", "In our tests on layered HfS₂ and MoSe₂, the gap's fall from 0 to 300 K at a fixed lattice was a fifth and a half of the measured one (PMC9502516 and PMC8978178), and the expansion made both misses larger.", "Fröhlich's binding, αħω, is what the field of the polar phonons alone would give a carrier at its band edge, and is only for comparison. Its mass is the square of the mean of √m over directions and over the edge's bands, a polar phonon's energy from the edge.", "A band edge's k is in the reciprocal vectors of the cell that is given.", "The remaining notes are on the crystal's structure and ground state.", "The gap in r²SCAN+rVV10 is typically 20 to 30% too narrow, by our tests."], "caution": "Some of these results are doubtful; see the notes after them.", "values": {"slope_at_300_K_meV_per_K": null, "zero_point_shift_meV": null, "shift_at_300_K_meV": null}, "structure": {"cell": {"a": 3.661, "c": 5.965}, "sites": [["Sn", "1a", 0, 0, 0], ["S", "2d", "1/3", "2/3", 0.2455]], "relaxed_in": "r²SCAN+rVV10", "starting_structure": "a calculated one from the Materials Project"}, "measured": ["The measured band gap is 2.34 eV, an indirect gap, extrapolated to 0 K, by optical absorption, on a single crystal, taken here to be of the form with space group P-3m1 (Kudrynskyi et al., Advanced Functional Materials, 2020).", "A measured gap includes the effects of vibrations and of spin–orbit coupling, which usually narrow it, and an optical one is lower again by the exciton's binding. Where the gap is indirect, a value that isn't said to be direct or indirect may be the lowest direct gap."], "ground_state": {"method": "r²SCAN+rVV10", "program": "our DFT code", "energy_above_hull_meV_per_atom": 0, "band_gap_eV": 1.73, "band_gap_with_spin_orbit_eV": 1.73, "magnetic_order": "none"}, "notes_on_the_results": {"notes": ["No value is given.", "In r²SCAN a phonon branch is imaginary or nearly so between the wave vectors that were calculated.", "Either the crystal is close to a distortion or the interpolation fails, and harmonic averages can't be trusted.", "The run's numbers follow all the same, and may be far off.", "At a fixed lattice, zero-point motion moves the valence edge (at a point near k = (0.09, 0.09, 0)) by +89 meV and the conduction edge (at a point near k = (0, 0.47, 0.31)) by −63, and so the gap by −152.", "At 300 K these are +178, −111 and −289 meV.", "For comparison, the long-range field of polar phonons alone would bind a hole by 64 meV (α = 1.7, with ⟨√m⟩² = 1.6 electron masses), and an electron by 33 meV (α = 0.9, with ⟨√m⟩² = 0.49 electron masses).", "That is Fröhlich's αħω, with ε∞ = 6.7, ε₀ = 13.2 and a mean polar phonon of 37 meV.", "The phonons' mean energy is 26 meV.", "The atoms' root mean square displacements along one axis at 0 and 300 K are, in pm: S 5.1 and 12.2; Sn 3.9 and 12.0.", "The thermal expansion is left out, since in the learned potential PET-OMAD, which relaxes the structure in place of DFT, some modes change so steeply with strain that the approximation fails by 300 K, as it does near a soft mode or in a very anharmonic crystal.", "Taken at face value it gives a mean linear coefficient of 50.2 × 10⁻⁶/K.", "Without the expansion there are no totals.", "At a fixed lattice, the gap changes by −0.672 meV/K near 300 K.", "None of these shifts is settled.", "Halving that mesh moves the shifts at 0 and 300 K by 4 and 3 meV, and the slope by 0.00 meV/K.", "Some phonons come out imaginary or next to zero from the interpolation, and the imaginary ones are left out.", "In VASP's runs for the vibrations, the gap between the wave vectors of the ground state's edges is 1.77 eV before any shift.", "The learned potential has no dispersion forces, which layers, chains and molecules need, and that may be why its expansion fails.", "The modes that slide and bend the layers are therefore rough, and so is the slope, which they feed."]}, "run_times": {"this_property": ["Our DFT code, r²SCAN single point (3 atoms, 243 k-points): 5 s on 4 vCPUs (Intel Xeon).", "Our DFT code, r²SCAN DFPT permittivity and Born charges with their ground state (3 atoms, 243 k-points, 400-point k-mesh for the field's response in a reduced basis): 43 s on 4 vCPUs (AMD EPYC).", "The learned potential PET-OMAD, relaxation, and quasi-harmonic phonons in supercells (3-atom unit cell): 39 s on 4 vCPUs (AMD EPYC).", "Our DFT code, r²SCAN+rVV10 single point with band energies, 3 runs (3 atoms, 196 k-points): from 3 s (bands at 1 k-point) to 6 s (bands at 21 k-points) on 4 vCPUs (Intel Xeon), summing to 13 s."]}}